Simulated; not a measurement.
{"formula": "Zr6ZnBi", "space_group": "Pm-3", "property": "optical response and colour of a metal", "method": {"name": "r²SCAN", "program": "dft", "known_error": "In our tests on 21 metals, its reflectance near 633 nm missed the measured one by 4 percentage points in the median, but by 19 to 28 in copper, TiN and AuAl₂, and in an earlier test by 38 in VN."}, "notes": ["The spectrum is that of independent particles, without local fields or spin–orbit coupling. The free electrons' damping isn't calculated, but taken as 0.1 eV. The transitions between bands are smeared by 0.1 eV, and their lifetimes, which would smooth peaks and dips, are left out.", "A reflectance is a flat surface's at normal incidence, and the colour is that of its mirror reflection in daylight. They and ε are means over polarisations. The film is free-standing and has that mean ε, and the sunlight is AM1.5G. The sphere is far smaller than the wavelength, and a value for a range is a mean over photon energy.", "These are the figures of the magnetic order that is given, and can change much with that order. The plasma energy and colour can be far off if the moments are false.", "The lowest plasmon is taken as the first energy at which ε₁ rises through zero with an ε₂ under 2, or under 5 if that zero is sharp. The strongest peak of energy loss can lie far higher. Over 8 eV ε₁ often grazes zero, so the plasmon can be many eV wide, and another zero could have counted. Its energy hasn't been tested against measurement."], "caution": "The crystal's structure or ground state is in some doubt; see the notes after the results.", "values": {"unscreened_plasma_energy_of_free_electrons_eV": 3.26, "lowest_plasmon_eV": 16.2, "interband_onset_eV": null, "reflectance_percent": {"450 nm": 53, "550 nm": 60, "633 nm": 62, "650 nm": 62}, "permittivity_at_633_nm": {"ε1": -7.0, "ε2": 22}, "interband_ε2": {"0.5 eV": 101, "0.75 eV": 61, "1 eV": 58, "1.25 eV": 39, "1.5 eV": 29, "2 eV": 21, "3 eV": 11, "5 eV": 9.2}, "plasmonic_quality_−ε1/ε2_at_633_nm": 0.31, "colour_CIELAB": {"L*": 82, "a*": -1, "b*": 6, "C*": 6}, "sunlight_absorbed_by_an_opaque_piece_percent": 36, "daylight_through_a_10_nm_film_percent": 23, "absorption_of_a_small_sphere_in_water_um2_per_um3": {"400 to 700 nm": 18, "700 to 1350 nm": 4.2}, "mean_interband_ε2_from_800_to_2500_nm": 54}, "structure": {"cell": {"a": 5.603}, "sites": [["Zr", "6f", 0.2426, 0, 0.5], ["Zn", "1a", 0, 0, 0], ["Bi", "1b", 0.5, 0.5, 0.5]], "relaxed_in": "r²SCAN", "starting_structure": "a calculated one from the Alexandria database"}, "ground_state": {"method": "r²SCAN", "program": "dft", "energy_above_hull_meV_per_atom": 92, "magnetic_order": "ferromagnetic", "kind_of_order_is_decided_in_this_method": false}, "notes_on_the_results": {"notes": ["With the transitions between bands, the lowest plasmon lies at 16.20 eV, where the mean ε₁ rises through zero and ε₂, with the free electrons' part, is 0.39.", "The mean ε₂ of the transitions between bands is already over 1 at 0.3 eV, the lowest energy that is looked at, so no onset is given. A clear window, in which it stays under 1 just above the plasmon, is looked for only where the plasmon lies under 5 eV.", "The absorption of a small sphere of it in water has no strong, clear peak between 0.5 and 5 eV, but rises to 55 μm² per μm³ by 5 eV. The sphere's plasmon needs ε₁ near −3.5 and a small ε₂.", "The remaining notes are on the crystal's structure and ground state.", "The magnetic order is undecided, since a rougher run with opposed spins, which are slight within the atomic spheres, ended near or below parallel spins and wasn't followed up. DFT often gives a metal weak moments that the real one lacks, so this one's may not be real."]}, "run_times": {"this_property": ["r²SCAN single point with independent-particle optics (8 atoms, 500 k-points, 133 bands, k·p interpolation between the k-points, spin-polarised): 2.0 min on 4 vCPUs (AMD EPYC)."]}}